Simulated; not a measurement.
{"material": "amorphous As₂₄S₇₆", "nominal_atomic_percent": {"As": 24.0, "S": 76.0}, "how_its_cells_were_made": "A learned potential (a NEP) cooled 6 melts of about 100 atoms (starting temperature 1200 K) at 0.7 K/ps, under 0.3 GPa, and another, PET-MAD, annealed them. VASP, in r²SCAN+rVV10 without spin, then relaxed each glass's atoms and volume at 0 K. The melts were cooled under a load, which was chosen to bring six trial glasses near their measured densities. So fast a quench leaves more disorder than a real glass has, and the composition may really crystallise or unmix.", "cell": "Number 6 of 6. One cell's values scatter about the glass's.", "atoms_in_the_cell": {"As": 24, "S": 76}, "structure": {"method": "A learned potential's quench, last relaxed in r²SCAN+rVV10 by our DFT code.", "cubic_cell_side_angstrom": 13.777, "positions_angstrom": {"As": [[7.07, 8.47, 10.82], [13.11, 10.55, 12.81], [12.66, 11.93, 3.8], [7.39, 4.49, 4.09], [1.09, 13.53, 12.38], [12.0, 0.71, 7.13], [10.11, 6.96, 9.47], [2.84, 2.29, 12.54], [6.73, 12.24, 2.84], [3.14, 6.58, 6.12], [2.82, 5.08, 2.81], [6.56, 3.88, 13.58], [4.97, 12.05, 7.28], [12.0, 7.29, 5.13], [8.68, 1.33, 3.01], [4.99, 2.52, 8.94], [12.85, 5.48, 10.74], [0.38, 1.01, 2.58], [1.31, 3.71, 8.73], [11.33, 2.49, 0.73], [10.63, 3.47, 7.41], [0.72, 9.94, 2.1], [9.99, 7.01, 2.68], [9.42, 13.64, 13.73]], "S": [[10.93, 5.55, 4.16], [6.29, 5.13, 6.08], [2.45, 0.76, 10.87], [2.03, 6.75, 4.14], [10.73, 8.0, 13.03], [7.66, 0.92, 1.02], [7.21, 2.96, 11.6], [0.77, 4.42, 1.97], [4.0, 9.34, 13.0], [12.35, 6.85, 0.11], [0.1, 5.39, 7.78], [10.2, 8.18, 6.37], [13.36, 9.09, 11.12], [2.93, 10.57, 2.16], [6.96, 9.25, 7.51], [6.04, 10.63, 4.34], [11.47, 8.62, 3.37], [2.9, 4.79, 9.99], [8.16, 6.49, 10.54], [4.66, 4.78, 8.93], [11.88, 11.18, 6.49], [3.15, 13.37, 7.76], [4.17, 0.91, 0.05], [1.17, 7.98, 11.82], [0.08, 3.15, 3.41], [6.6, 12.04, 12.72], [12.78, 4.1, 6.61], [7.1, 2.58, 8.06], [13.59, 8.74, 7.85], [10.64, 12.63, 7.18], [13.26, 13.3, 10.79], [5.67, 8.72, 9.04], [0.39, 10.29, 4.33], [10.84, 1.98, 5.64], [2.61, 0.56, 2.96], [5.39, 6.9, 5.69], [13.42, 11.9, 1.62], [3.05, 6.68, 1.17], [4.41, 11.64, 5.08], [5.97, 5.42, 2.59], [1.88, 8.99, 8.13], [6.64, 2.41, 4.05], [10.8, 4.82, 9.96], [2.79, 3.82, 5.63], [6.77, 7.37, 2.31], [3.82, 1.79, 1.87], [4.1, 2.4, 6.02], [5.55, 1.89, 11.06], [0.79, 1.75, 13.47], [8.5, 13.06, 3.99], [2.85, 8.88, 6.35], [3.56, 5.62, 13.26], [2.76, 0.77, 6.16], [7.19, 10.32, 13.72], [0.09, 3.48, 10.65], [8.67, 4.81, 13.73], [8.19, 10.96, 1.63], [6.44, 13.56, 6.49], [2.89, 9.08, 11.33], [12.7, 10.47, 8.35], [12.24, 5.08, 12.96], [8.09, 7.7, 3.83], [11.06, 0.87, 2.21], [9.56, 3.96, 1.56], [7.51, 0.57, 8.08], [7.89, 10.79, 8.48], [3.35, 11.07, 0.23], [8.8, 9.76, 10.01], [9.4, 6.58, 7.34], [5.56, 5.84, 12.79], [8.2, 12.97, 11.85], [10.34, 1.65, 12.66], [11.86, 12.11, 11.75], [11.16, 9.77, 0.09], [11.04, 1.79, 8.88], [13.78, 13.76, 4.58]]}}, "density": {"method": "The volume that VASP's r²SCAN+rVV10 gave after the learned potential's quench.", "known_error": "It was about 4% under the measured density in 32 chalcogenide glasses and films.", "g_per_cm3": 2.69}, "thermal_conductivity": {"method": "Calculated by the harmonic theory of Allen and Feldman, in r²SCAN+rVV10 without spin, by our plane-wave PAW DFT code. That relaxed the cell's atoms again at its volume, to 0.003 eV/Å, and found its force constants by perturbation theory, at 300 eV and Γ. They were interpolated to 4×4×4 wavevectors. The long-ranged forces of the Born charges are left out in this cell, where the filled and empty levels at that k-point, which may be a defect's, lie within 0.5 eV, and the levels there are smeared by 0.05 eV. A mode's diffusivity sums its couplings to the others by the heat flux, and we gave that sum's delta function a Gaussian's standard deviation of 0.57 meV, which is four spacings of the lower half of the modes. The modes have Bose–Einstein statistics, and the structure is frozen at every temperature. Anharmonicity, the long free paths of sound waves, any electrons' heat and a film's interfaces are left out.", "known_error": "It usually reads low, and it failed its check on changes. For about 35 chalcogenide glasses and films at room temperature, it gave a median of about 0.75 of the measured value, and 0.6 to 1.15 for eight in ten. Most bulk selenides read about 0.7, as did Ge₂Sb₂Te₅, the best-measured film, while one laboratory's films and two Te-rich glasses mostly read high. It followed the changes among bulk Ge–Ga–Se glasses, but among like tellurides it did worse than assuming none. Other temperatures are unchecked, and many such glasses soften or crystallise below 600 K.", "cautions": ["Some of these results are doubtful; see the notes after them."], "at_300_k_w_per_m_k": 0.165, "along_x_y_and_z_at_300_k_w_per_m_k": [0.145, 0.177, 0.172], "by_temperature_w_per_m_k": {"100 K": 0.145, "150 K": 0.156, "200 K": 0.16, "250 K": 0.163, "300 K": 0.165, "400 K": 0.166, "500 K": 0.167, "600 K": 0.168}, "notes_on_the_results": {"cautions": ["In this cell, some interpolated modes away from Γ are imaginary, and are left out."]}}, "run_times": ["r²SCAN+rVV10 relaxation, perturbation theory and Allen–Feldman sums in our DFT code (100 atoms): 465 s on 16 vCPUs (AMD EPYC)."]}